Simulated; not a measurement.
{"formula": "ZnCr2S4", "space_group": "Fd-3m", "property": "the elastic constants, and the bulk, shear and Young's moduli", "method": {"name": "small strains, starting from the crystal as relaxed in RPBE", "program": "our DFT code", "run_in": "RPBE", "as_run": ["Our DFT code strained the relaxed crystal, in RPBE."], "in_general": "The cell is strained slightly along each independent direction, its atoms are relaxed, and the elastic constants are read from the stresses, in the ground state's own method and magnetic order. The moduli are Hill's means for a dense polycrystal at 0 K. They say how a perfect crystal gives at first, and nothing of when it yields or breaks. Our DFT code, VASP or ABINIT gives the forces and stresses, and our own scripts fit the constants to them. Outside our DFT code they also relax the atoms, and they correct VASP's stress for its cutoff."}, "notes": ["Our DFT code strained the relaxed crystal, in RPBE."], "structure": {"origin_choice": 2, "cell": {"a": 10.13}, "sites": [["Zn", "8a", 0.125, 0.125, 0.125], ["Cr", "16d", 0.5, 0.5, 0.5], ["S", "32e", 0.2605, 0.2605, 0.2605]], "relaxed_in": "RPBE", "starting_structure": "a measured one from the Crystallography Open Database"}, "values": {"bulk_modulus_in_GPa": 78, "shear_modulus_in_GPa": 39, "Young's_modulus_in_GPa": 101}, "notes_on_the_results": {"notes": ["Elastic constants in GPa (atoms relaxed under strains of about 1%, averaged over magnetic domains): C₁₁ = 121, C₁₂ = 56.9, C₄₄ = 44.5.", "A polycrystal, by Hill's mean: bulk modulus 78.4 GPa, shear modulus 39.1 GPa, Young's modulus 101 GPa, Poisson's ratio 0.29."]}, "run_times": {"this_calculation": ["Our DFT code, RPBE relaxation in a fixed cell for the elastic constants, 5 runs (28 atoms, 36 k-points, spin-polarised): from 19 s (1 step) to 3.4 min (5 steps) on 16 vCPUs, summing to 9.0 min."]}}